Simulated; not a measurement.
{"formula": "SrTiO3", "space_group": "I4/mcm", "property": "self-trapping of a carrier as a small polaron", "of": {"carrier": "electron"}, "method": {"name": "r²SCAN supercell at one k-point, searched from several distortions in PBEsol, with the carrier's self-interaction avoided by taking its energy from an orbital of the distorted, neutral cell and its forces from a run with a twentieth of it", "program": "VASP 6.6.1, with our DFT code for the permittivities", "known_error": "In 34 cases in oxides and halides, of which only three were free holes, it agreed with measurement on whether a carrier traps itself."}, "notes": ["A starting distortion around a single atom was calculated for Ti, and for no other element.", "The remaining notes are on the crystal's structure and ground state.", "The gap in r²SCAN is typically 20 to 30% too narrow, by our tests."], "caution": "Some of these results are doubtful; see the notes after them.", "values": {"trapping_energy_eV": 0.0}, "structure": {"cell": {"a": 5.518, "c": 7.827}, "sites": [["Sr", "4b", 0, 0.5, 0.25], ["Ti", "4c", 0, 0, 0], ["O", "4a", 0, 0, 0.25], ["O", "8h", 0.2333, 0.7333, 0]], "relaxed_in": "r²SCAN", "starting_structure": "a calculated one from the Materials Project"}, "ground_state": {"method": "r²SCAN", "program": "our DFT code", "energy_above_hull_meV_per_atom": 0, "magnetic_order": "none"}, "notes_on_the_results": {"notes": ["By its imaginary polar vibration the perfect crystal would distort at 0 K, and these numbers are for the undistorted form.", "The supercell has 60 atoms, and its images lie 9.6 Å apart. In that cell, at one mean-value k-point, away from Γ, VASP relaxed two starting distortions with PBEsol, in which none bound the electron, and then the likeliest of them with r²SCAN. In r²SCAN, at that k-point, the undistorted cell's lowest empty orbital is 94% on Ti, counting only what lies within spheres about the atoms, which would miss much of it if it is s-like.", "No self-trapped electron was found. From the likeliest starting structure it spread too far to count as localised in both functionals, even when the forces that it exerts on the atoms were artificially increased. So the trapping energy is given as 0. A large polaron, wider than the cell, isn't ruled out."]}, "run_times": {"this_property": ["Our DFT code, r²SCAN single point, 2 runs (10 atoms): 5 s (75 k-points) and 8 s (7×7×7 k-mesh) on 4 vCPUs (AMD EPYC).", "Our DFT code, r²SCAN DFPT Γ-point phonons, permittivity and Born charges with their ground state (10 atoms, 5×5×5 k-mesh, further k-points of its own for the field's response): 16 s on 16 vCPUs (AMD EPYC).", "pydefect, finite-size charge corrections, 2 runs: 2 to 3 s each on 4 vCPUs (AMD EPYC)."]}}